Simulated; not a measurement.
{"formula": "LaVGe3", "space_group": "P6_3/mmc", "property": "phonon-limited electrical resistivity", "method": {"name": "An attempt at harmonic phonons and their coupling to each spin's electrons by linear response in PBEsol, without spin–orbit coupling", "program": "dft", "known_error": "It leaves out magnons and disorder of the spins, and in our tests it gave 0.24 to 0.79 times the measured resistivities of seven magnets that are ordered at 300 K, and Fe's current a polarisation of 21%, against 77% measured in a film (arXiv:2412.20531)."}, "notes": ["It's in PBEsol since we don't run r²SCAN's linear response on magnets.", "The remaining notes are on the crystal's structure and ground state.", "r²SCAN can give a metal moments that are too large, or that the real one lacks, and can choose the wrong order."], "values": {"resistivity_300K_microohm_cm": null}, "structure": {"cell": {"a": 6.26, "c": 5.814}, "sites": [["La", "2c", "1/3", "2/3", 0.25], ["V", "2a", 0, 0, 0], ["Ge", "6h", 0.803, 0.606, 0.25]], "relaxed_in": "r²SCAN", "starting_structure": "a calculated one from the Materials Project"}, "ground_state": {"method": "r²SCAN", "program": "dft", "energy_above_hull_meV_per_atom": 0, "magnetic_order": "antiferromagnetic"}, "notes_on_the_results": {"notes": ["No value is given. PBEsol loses its moments, so the response would be of another state than the ground state's. Either state may be the real one."]}, "run_times": {"this_property": ["PBEsol single point, 3 runs (10 atoms): from 9 s (4×4×4 k-mesh, spin-polarised) to 35 s (576 k-points, spin-polarised) on 4 vCPUs (AMD EPYC), summing to 57 s.", "PBEsol relaxation (10 atoms, 252 k-points, spin-polarised, 7 steps): 16 s on 16 vCPUs (AMD EPYC).", "Together these used 8.1 vCPU-minutes."]}}